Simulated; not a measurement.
{"formula": "AgZn2AlSe4", "space_group": "I-42m", "property": "point defect", "of": {"defect": "Si on Al's site"}, "method": {"name": "HSE06 supercell at one k-point, with the atoms held where r²SCAN left them after a search in PBEsol, and corrected for its size", "program": "VASP 6.6.1, with our DFT code for the band gap and the permittivities, and pydefect 0.10.1 for the correction"}, "notes": ["Charges from +1 to −1 were calculated, in a supercell of 48 atoms whose images lie 10.8 Å apart. There, at one mean-value k-point, away from Γ, VASP relaxed eleven defect structures with PBEsol, and then, with r²SCAN, the best at each charge that the defect held. A relaxation stops, often at its first step in the second functional, once it is predicted to gain under 4 meV more in the first or 8 meV in the second, and that gain is counted. One that runs out of steps may have up to 50 meV left. The size correction (after Kumagai and Oba) uses a static permittivity of 9.0 to 9.3 by axis.", "Only the nearest neighbours are listed, so longer bonds may be left out.", "The remaining notes are on the crystal's structure and ground state.", "r²SCAN puts Cu's and Ag's filled d levels too high, so such a compound's gap is typically 0.6 to 1.1 eV too narrow, and can close."], "caution": "Some of these results are doubtful; see the notes after them.", "values": {"host_band_gap_eV": 2.21, "stable_charges": [1, 0], "further_charges_may_be_stable": true, "transition_levels": [{"charges": "+1/0", "above_valence_band_eV": null, "below_conduction_band_eV": null}]}, "structure": {"cell": {"a": 5.813, "c": 11.202}, "sites": [["Ag", "2a", 0, 0, 0], ["Zn", "4d", 0, 0.5, 0.25], ["Al", "2b", 0, 0, 0.5], ["Se", "8i", 0.2328, 0.2328, 0.3714]], "relaxed_in": "r²SCAN", "starting_structure": "a calculated one, made by putting other elements into a structure from the Materials Project or the Crystallography Open Database and relaxing it with the learned potential PET-OMat"}, "ground_state": {"method": "r²SCAN", "program": "our DFT code", "energy_above_hull_meV_per_atom": 10, "magnetic_order": "none"}, "notes_on_the_results": {"notes": ["VASP then ran HSE06 on three of the defect's structures and on the perfect cell, with the atoms held. Those are the states that were stable in r²SCAN or might become so, and the hybrid hasn't tested any other charge. The valence-band top is the perfect cell's highest level, moved by r²SCAN's step from its k-point to the true top, and the gap of 2.2 eV is HSE06's by our DFT code.", "As the Fermi level rises through the gap, the defect's charge goes from +1 to 0. (+1/0) isn't settled: at a charge of 0, the search for a trapped electron found only one that has at most a quarter of its orbital on any one atom, and whose depth this method can't give. It isn't known whether the defect can turn negative.", "Counting from the valence-band top, the study from r²SCAN's energies, in the same gap, has (+1/0) not settled.", "At a charge of +1, it has 4 Se at 2.31 Å, where Al had 4 Se at 2.40 Å.", "These further numbers aren't settled. By HSE06's own states, at +1, 0 and −1, (+1/0) lies 0.31 eV inside the conduction band."], "on_the_method": {"known_error": "Twenty donors' levels were 0.13 eV from measured ones on average, but the eight deeper than 0.1 eV were 0.3 off and the worst 1.2."}}, "run_times": {"this_property": ["Our DFT code, r²SCAN single point (8 atoms, 75 k-points): 8 s on 4 vCPUs (Intel Xeon Platinum 8488C).", "Our DFT code, HSE06 single point with band energies (8 atoms, 75 k-points, bands at 3 k-points): 44 s on 16 vCPUs (Intel Xeon).", "Our DFT code, r²SCAN single point with band energies (8 atoms, 5×5×5 k-mesh, bands at 4 k-points): 10 s on 4 vCPUs (Intel Xeon).", "Our DFT code, r²SCAN DFPT Γ-point phonons, permittivity and Born charges with their ground state (8 atoms, 75 k-points, 7×7×7 k-mesh for the density and further k-points of its own for the field's response): 45 s on 16 vCPUs (AMD EPYC).", "pydefect, finite-size charge corrections, 16 runs: 2 to 3 s each on 4 vCPUs (AMD EPYC), summing to 37 s.", "Its runs, timed or not, include those on the perfect crystal, and the semilocal search for the defect's structures."]}}